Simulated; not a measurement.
{"formula": "HfWMn2", "space_group": "Fm-3m", "property": "Bader charges", "method": {"name": "r²SCAN, with Bader's analysis of the density", "program": "our DFT code", "known_error": "In our tests on over 100 crystals, our DFT code's and VASP's mean charges of an element differed by 0.01 e in the median, and by about 0.3 e at most, in perchlorates, where our DFT code's match a calculation with all the electrons."}, "notes": ["A Bader charge is not an oxidation state: in a salt it's usually smaller, and in an alloy it also counts how the atoms share the space.", "Our own script averages the atoms' charges, and gives any maximum of the density on a bond between two like atoms of a non-metal or metalloid to those atoms.", "Electrons between the atoms, as in an electride, count as an atom's unless the density has a maximum there.", "The values leave out spin–orbit coupling."], "values": {"mean_charges_e": {"Hf": 1.38, "W": -0.32, "Mn": -0.53}, "mean_basin_volumes_Å3": {"Hf": 12.3, "W": 17.9, "Mn": 13.2}}, "structure": {"cell": {"a": 6.097}, "sites": [["Hf", "4a", 0, 0, 0], ["W", "4b", 0.5, 0.5, 0.5], ["Mn", "8c", 0.25, 0.25, 0.25]], "relaxed_in": "r²SCAN", "starting_structure": "a calculated one from the Alexandria database"}, "ground_state": {"method": "r²SCAN", "program": "our DFT code", "energy_above_hull_meV_per_atom": 201, "magnetic_order": "none"}, "run_times": {"this_property": ["Our DFT code, r²SCAN single point with Bader charges (4 atoms, 16×16×16 k-mesh): 21 s on 4 vCPUs (Intel Xeon)."]}}